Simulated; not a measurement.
{"series": "decomposition of an adsorbed fragment, as the reaction changes (crystal: InN; face: (10-10); cover of the other sites: none; site: two bonded surface atoms; group's atom: the anion; other atom's group: H)", "what_changes": "the reaction", "about": "These values are gathered from the members' own records, and the series may have further members that aren't given here. A pair of members is compared in the methods that have both. The methods disagree on it if two put it in opposite orders, each by more than any stated margin, and it's otherwise too close to tell if one is within that margin. Signs are counted likewise. A percentage is null where the mean size is within the margin. Agreement between methods doesn't show that they're right.", "quantities": [{"quantity": "the barrier from the lowest earlier minimum on the surface to the saddle, in eV", "methods_and_checks": ["Plane-wave PAW DFT on slabs in the DFT code, with no zero-point terms. A learned potential proposed the structures, r²SCAN+rVV10 converged them, and any other method is a single point on those. This sort of step missed our check against measurements. Against a barrier that we estimated from the measured lifetime of SiH₃ on Si(001) and an assumed prefactor, with zero-point terms added and the lowest of our mechanisms, r²SCAN+rVV10 was 0.34 eV too low (36% of its size). On the same structures the error was 0.34 eV (37%) in HSE06-D3(BJ), 0.53 eV (56%) in rev-vdW-DF2, 0.40 eV (43%) in RPBE. RPBE has no dispersion term, so can put a state that dispersion binds, as it does a large adsorbed molecule, far too high. The methods' agreement is therefore also counted without it."], "members": [{"member": "Al(CH₃)₂* → AlCH₃* + CH₃*, at two bonded surface atoms (In–H and N–Al(CH₃)₂)", "note": "Its value was withheld."}, {"member": "Ga(CH₃)₂* → GaCH₃* + CH₃*, at two bonded surface atoms (In–H and N–Ga(CH₃)₂)", "r²SCAN+rVV10": 0.39, "HSE06-D3(BJ)": 0.46, "rev-vdW-DF2": 0.46, "RPBE": 0.48}, {"member": "GaCl₂* → GaCl* + Cl*, at two bonded surface atoms (In–H and N–GaCl₂)", "note": "Its own record lists a doubt. ", "r²SCAN+rVV10": 0.25, "HSE06-D3(BJ)": 0.27, "rev-vdW-DF2": 0.22, "RPBE": 0.17}, {"member": "In(CH₃)₂* → InCH₃* + CH₃*, at two bonded surface atoms (In–H and N–In(CH₃)₂)", "note": "Its own record lists a doubt.", "r²SCAN+rVV10": 0.18, "HSE06-D3(BJ)": 0.19, "RPBE": 0.2}, {"member": "SiH₃* → SiH₂* + H*, at two bonded surface atoms (In–H and N–SiH₃)", "note": "Its own record lists a doubt.", "r²SCAN+rVV10": 1.22, "HSE06-D3(BJ)": 1.23, "rev-vdW-DF2": 1.1, "RPBE": 1.12}]}, {"quantity": "the largest rise on the whole way from the reactants to the products, any desorption included, in eV", "methods_and_checks": ["Plane-wave PAW DFT on slabs in the DFT code, with no zero-point terms. A learned potential proposed the structures, r²SCAN+rVV10 converged them, and any other method is a single point on those. This sort of step missed our check against measurements. Against a barrier that we estimated from the measured lifetime of SiH₃ on Si(001) and an assumed prefactor, with zero-point terms added and the lowest of our mechanisms, r²SCAN+rVV10 was 0.34 eV too low (36% of its size). On the same structures the error was 0.34 eV (37%) in HSE06-D3(BJ), 0.53 eV (56%) in rev-vdW-DF2, 0.40 eV (43%) in RPBE. RPBE has no dispersion term, so can put a state that dispersion binds, as it does a large adsorbed molecule, far too high. The methods' agreement is therefore also counted without it."], "members": [{"member": "Al(CH₃)₂* → AlCH₃* + CH₃*, at two bonded surface atoms (In–H and N–Al(CH₃)₂)", "note": "Its value was withheld."}, {"member": "Ga(CH₃)₂* → GaCH₃* + CH₃*, at two bonded surface atoms (In–H and N–Ga(CH₃)₂)", "r²SCAN+rVV10": 0.39, "HSE06-D3(BJ)": 0.46, "rev-vdW-DF2": 0.46, "RPBE": 0.48}, {"member": "GaCl₂* → GaCl* + Cl*, at two bonded surface atoms (In–H and N–GaCl₂)", "note": "Its own record lists a doubt. ", "r²SCAN+rVV10": 0.25, "HSE06-D3(BJ)": 0.27, "rev-vdW-DF2": 0.22, "RPBE": 0.17}, {"member": "In(CH₃)₂* → InCH₃* + CH₃*, at two bonded surface atoms (In–H and N–In(CH₃)₂)", "note": "Its own record lists a doubt.", "r²SCAN+rVV10": 0.18, "HSE06-D3(BJ)": 0.19, "RPBE": 0.2}, {"member": "SiH₃* → SiH₂* + H*, at two bonded surface atoms (In–H and N–SiH₃)", "note": "Its own record lists a doubt.", "r²SCAN+rVV10": 1.22, "HSE06-D3(BJ)": 1.23, "rev-vdW-DF2": 1.1, "RPBE": 1.12}]}, {"quantity": "the reaction energy, in eV"}]}